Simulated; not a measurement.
{"formula": "W3MoTe2Se4S2", "space_group": "P3m1", "property": "surface energy and work function", "of": {"face": "(0 0 0 1)", "terminations": ["Se, with Mo at 1.65 Å, Se at 3.31 Å and Te at 6.68 Å beneath it as cut", "S, with W at 1.52 Å, S at 3.03 Å, Se at 6.20 Å and W at 7.86 Å beneath it as cut"]}, "method": {"name": "r²SCAN+rVV10 on a slab", "program": "dft", "known_error": "In our r²SCAN tests, work functions were 0.2 eV too low on average and up to 0.7 (37 faces of 16 crystals), and five elements' mean surface energies within 21% of measurement; compounds' are untested."}, "notes": ["The surface stress is rough: in our test on one face of a metal, it went from 0.8 to 1.9 N/m with the mesh and the thickness.", "Layers, chains or molecules can stay where they began, with forces under the limit, so the outer atoms' moves are unsure.", "The cut breaks no bond between nearest neighbours.", "The slab's two sides differ, so its energy and stress are their means, and any pair of numbers is in the order of the terminations.", "The slab is bare and stoichiometric. A learned potential (PET-OMat) chose its cut, and r²SCAN+rVV10 relaxed it from the crystal's own positions, with its middle held. A reconstruction may have been missed, and no other thickness was tried.", "The values leave out spin–orbit coupling."], "caution": "The crystal's structure or ground state is in some doubt; see the notes after the results.", "values": {"mean_surface_energy_J_per_m2": 0.19, "cleavage_energy_meV_per_A2": 23.7, "work_function_eV": [4.69, 4.89], "mean_tensile_surface_stress_averaged_over_directions_N_per_m": 0.0, "outer_atoms_move_out_from_slab_middle_A": [{"Se": 0.01}, {"S": 0.01}]}, "structure": {"cell": {"a": 3.32, "c": 26.539}, "sites": [["W", "1a", 0, 0, 0], ["W", "1a", 0, 0, 0.4995], ["W", "1b", "1/3", "2/3", 0.7611], ["Mo", "1b", "1/3", "2/3", 0.2387], ["Te", "1b", "1/3", "2/3", 0.4282], ["Te", "1b", "1/3", "2/3", 0.5707], ["Se", "1a", 0, 0, 0.1764], ["Se", "1a", 0, 0, 0.3009], ["Se", "1a", 0, 0, 0.6986], ["Se", "1a", 0, 0, 0.8236], ["S", "1b", "1/3", "2/3", 0.0571], ["S", "1b", "1/3", "2/3", 0.9429]], "relaxed_in": "r²SCAN+rVV10", "starting_structure": "a calculated one from the Alexandria database", "slab": {"atoms": 12, "thickness_A": 26.5, "surface_cell": {"a": 3.32, "b": 3.32, "gamma": 120.0}}}, "ground_state": {"method": "r²SCAN+rVV10", "program": "dft", "energy_above_hull_meV_per_atom": 66, "magnetic_order": "none"}, "notes_on_the_results": {"notes": ["The slab has a gap of 0.19 eV, at whose middle the Fermi level is taken.", "Another cut of this face gives 0.19 J/m², as the mean of its two sides.", "The remaining notes are on the crystal's structure and ground state.", "The crystal's relaxation moved far from the starting structure.", "In r²SCAN+rVV10, a gap as narrow as this crystal's is often half the real one, or less.", "Spin–orbit coupling takes the ground state's density of states at the Fermi level from 0.00 to 0.03 per eV per atom."]}, "run_times": {"this_property": ["The learned potential PET-OMat, first guess at the structure, which DFT may not use (12 atoms): 9 s on 4 vCPUs (Intel Xeon).", "The learned potential PET-OMat, screening and relaxations of candidate slabs (at most 112 atoms, 14 faces): 2.3 min on 16 vCPUs (Intel Xeon).", "r²SCAN+rVV10 relaxation in a fixed cell, 2 runs (12 atoms, 121 k-points, cell with vacuum, 4 steps): 7 to 20 s each on 16 vCPUs.", "r²SCAN+rVV10 single point, 3 runs (12 atoms): from 7 s (289 k-points, cell with vacuum) to 14 s (867 k-points) on 16 vCPUs (AMD EPYC), summing to 29 s.", "r²SCAN+rVV10 single point with band energies, 2 runs (12 atoms, 289 k-points, bands at 19 k-points, cell with vacuum): 8 to 9 s each on 16 vCPUs (AMD EPYC).", "Together these used 57 vCPU-minutes.", "These runs were for 2 cuts of its faces together."]}}